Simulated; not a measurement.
{"formula": "CuAs2O4", "space_group": "P4_2/mbc", "property": "a calculation that gave no result", "of": {"calculation": "a search for hops in a learned potential", "settings": {"ion": "Cu", "by": "interstitial"}}, "method": {"name": "a search for hops in a learned potential, for the crystal as relaxed in r²SCAN", "program": "UPET 0.3.1, and the DFT code"}, "notes": ["The remaining notes are on the crystal's structure and ground state.", "r²SCAN can choose the wrong magnetic order, or give one to a crystal that really has none."], "caution": "The crystal's structure or ground state is in some doubt; see the notes after the results.", "structure": {"cell": {"a": 8.683, "c": 5.543}, "sites": [["Cu", "4d", 0, 0.5, 0.25], ["As", "8h", 0.1587, 0.2035, 0], ["O", "8g", 0.2047, 0.7047, 0.25], ["O", "8h", 0.1222, 0.4039, 0]], "relaxed_in": "r²SCAN", "starting_structure": "a measured one from the Crystallography Open Database"}, "ground_state": {"method": "r²SCAN", "program": "dft", "energy_above_hull_meV_per_atom": 0, "magnetic_order": "ferromagnetic"}, "notes_on_the_results": {"notes": ["No barrier is given for interstitial Cu, since the search in the learned potential failed to reach the saddle of a hop that may decide the barrier. So DFT had no sound path to calculate. The search ran in the learned potential PET-OMat, in a supercell of 56 atoms that repeats every 10.3 Å, with the crystal's lattice held. The interstitial and its saddles were then relaxed again in a cell of 224 atoms (16.5 Å), whose energies are given. The potential has no notion of charge. In PET-OMat the perfect supercell is slightly unstable: relaxed from small random shifts, its atoms end up to 0.35 Å from their sites, and its energy falls by 0.8 meV per atom, or 0.04 eV in all. The hops are those of the distorted supercell, with one of each kind standing for the rest. The interstitial can rest in several forms. Form A is at (0.00, 0.00, 0.25), with 4 As at 2.49 Å and 16 O at 3.41 to 3.86 Å. Form B, which is 0.19 eV higher, is at (0.06, 0.05, 0.50), with 2 O at 2.29 Å and 2 As at 2.36 Å. Form C, which is 0.74 eV higher, is at (0.02, 0.27, 0.38), with 2 O at 1.84 Å, 1 more O at 2.54 Å, 2 As at 2.64 to 2.80 Å and 1 Cu at 2.53 Å (1 atom of O has moved 1.2 Å). Form D, which is 0.96 eV higher, is at (0.38, 0.15, 0.07), with 2 O at 1.87 to 1.90 Å, 2 more O at 2.36 to 2.67 Å, 3 As at 2.74 to 2.89 Å and 2 Cu at 2.43 to 2.65 Å (1 atom of O has moved 1.1 Å). Form E, which is 0.94 eV higher, is a pair of Cu atoms 2.58 Å apart that share one Cu site. Energies are counted from the interstitial's lowest form. The interstitial's lowest hops are one from form B to form B, of 1.31 Å, with its saddle at 0.28 eV in the smaller cell; one from form C to form C, of 1.28 Å along c, at 0.74 eV; one from form C to form D, of 2.24 Å, at 0.96 eV; one from form E to form D, in which 2 atoms move together, by 1.31 and 0.92 Å, at 1.05 eV; one from form C to form E, in which 2 atoms move together, by 1.36 and 1.28 Å, at 1.10 eV in the smaller cell. A saddle that is given only for the smaller cell couldn't be followed into the larger. Of 22 candidate hops, 8 were followed to a saddle. As the potential relaxes them, without DFT, the hops that it followed to a saddle cross the crystal along c at 1.16 eV, which is at best an upper limit. That figure doesn't count as a value. Halfway along, and roughly relaxed by the potential in the smaller cell, one hop whose saddle wasn't reached lies at 0.18 eV (though its saddle is probably over 0.24). The search broke down there, so that is no result. Every barrier, place, length and energy here, but the perfect crystal's, comes from structures that the learned potential relaxed and DFT didn't. Fixed settings of the search for hops, unless a run says otherwise: BFGS relaxes the defect's forms to 0.015 eV/Å or for 150 steps, whichever comes first. Each hop is first relaxed halfway along, in up to 5 of the roomiest ways past the atoms in between. Only hops that may bear on a barrier, and a few more, get a band, by one of those ways. Another way gets one only if its middle lies below that band's top, so a lower way can be missed. A band starts with 5 to 9 images between its ends, and has springs of 1 eV/Å² and the improved tangent. FIRE moves it to 0.3 eV/Å or for 25 steps, and then, with its top image climbing and looser limits for the others, to 0.04 eV/Å or for 80 steps. A band that passes a resting place is split there. A top image that hasn't settled is then moved on its own, by BFGS. A hop is given up if its ends relax to other places, if over 0.12 eV/Å is left on its top image, or if an atom jumps over 2.2 Å between images. In a larger cell BFGS relaxes each form and saddle to 0.01 eV/Å or for 110 steps, with a saddle kept from moving along its unstable mode, or along its band if none is found. It counts as lost there if its fastest atom's distance to one of its 4 nearest neighbours changes by over 0.3 Å. Any band still running 120 minutes into the search is stopped, and so is any relaxation at 180 minutes. Fixed settings of the denser bands in PET-OMat: up to 12 hops that still have no saddle, and may decide the easiest path or the barrier that was asked for, get such bands from two starts, and keep the lower. Those have 7 to 35 images between their ends, whatever number the run has set, and springs of 5 eV/Å². FIRE moves them whole for up to 250 steps, and only then do their top images climb, by BFGS. They are given up 220 minutes into the search, and in this potential the search's other two limits on time are 180 minutes longer than usual. Within one search, any second potential only recalculates the energies, with no atom moved, and its figures aren't given here.", "The remaining notes are on the crystal's structure and ground state.", "Without a U, the gap in r²SCAN of a compound with moments on an open d shell can be several times too narrow."]}, "run_times": {"this_calculation": ["The learned potential PET-OMat, relaxations and nudged elastic bands for an interstitial's hops, then single points of the smaller cell in MACE-MPA-0 (57 atoms, at least 8 paths, minima and saddles relaxed again with 225 atoms): 45 min on 16 vCPUs (AMD EPYC)."]}}